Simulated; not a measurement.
{"material": "amorphous SiO₂/largely crystalline HfO₂ with an oxide layer of 50% P and 50% U", "family": "dipole layers between amorphous silica and largely crystalline hafnia", "design": {"dopant": "U", "codopant": "P", "share": 50}, "added_cations_1e14_per_cm2": {"P": 3.63, "U": 3.63}, "method": "Learned potentials made this structure. NEP89 quenched the two films, and PET-MAD relaxed them, and then, with every mass set to 25 u, melted the middle of the stack at 5000 K, held it at 3200 K for 4.5 ps, cooled it to 1400 K in 9 ps and then to 100 K, and relaxed it. r²SCAN at 500 eV (PAW, Γ point, dipole correction) then relaxed it for up to 12 steps, towards 0.12 eV/Å. Atoms tagged 0 stayed where the potentials put them, and those tagged 2 moved as one body. The undoped stacks' and crystalline oxides' values were calculated beforehand in the DFT code, with the same PAW files. A threshold shift is the vacuum step of a blank, which is the same stack with a layer of HfO₂, less this stack's. In trials with P alone, no chain of bonds joined the silica to the hafnia in 3 of 16 cells. The shift of such a cell is that of two separate faces with the oxide between them, and not of a bonded gate stack.", "check_against_measurements": "This method missed its check: for six elements, differences between mean shifts were 0.32 V off, where 0.25 was allowed and predicting no change gives 0.44. That supports a large change's direction, and not its size. The other quantities are unchecked. No measured shift was compared for P. No measured shift was compared for U.", "limits": "There is no silicon channel, gate metal or fixed charge, and the layer was put at the interface by hand. The potentials have no explicit long-range electrostatics. PET-MAD's energies favour large dipoles more than r²SCAN's do, so it probably exaggerates differences between layers. The slab's free faces can set its gap. The melt's height is fixed by an assumed volume for each oxide, which the added thickness mostly repeats.", "note": "This is one small glass. Its step scatters from glass to glass by 0.6 to 1.2 V, depending on the layer, so only the mean of many is a prediction. A state's shares are as the DFT code divides it among the atoms, and another division would give other shares.", "zero_of_the_shifts": "The blank only adds HfO₂ to HfO₂, which should shift nothing, yet its vacuum step lies 0.26 ± 0.05 V from that of the stack with no layer, for an unknown cause. So the zero of these shifts is unsure by about that much, and those from the blank were mostly more negative than the measured ones.", "threshold_shift_of_all_cells_V": {"mean": -0.467, "standard_error": 0.073, "cells": 119, "mean_from_the_stack_with_no_layer": -0.19}, "r2SCAN": {"vacuum_step_hafnia_less_silica_eV": -1.788, "slab_gap_eV": 1.579, "highest_filled_state_shares": {"O": 0.93, "Si": 0.0, "Hf": 0.06, "U": 0.01, "P": 0.0}, "lowest_empty_state_shares": {"O": 0.1, "Si": 0.0, "Hf": 0.0, "U": 0.9, "P": 0.0}, "threshold_shift_V": 0.144, "largest_force_left_eV_per_angstrom": 0.998, "dopants": {"P": {"effective_coordination_number": 3.95, "oxygen_bond_angstrom": 1.537, "share_of_its_oxygens_on_Si": 0.12, "share_of_its_oxygens_on_Hf": 0.56}, "U": {"effective_coordination_number": 4.55, "oxygen_bond_angstrom": 2.014, "share_of_its_oxygens_on_Si": 0.11, "share_of_its_oxygens_on_Hf": 0.37}}, "Si_O_Si_bridges": 45, "oxygens_on_one_Si": 6, "O_O_bonds": 0}, "structure_from_the_learned_potentials": {"cell_angstrom": [10.5, 10.5, 30.0], "elements": "O O O O O O Si Si Si O O O Si O Si Si Si Si O O O O O Si O O O Si O O Si O O O Si O O O Si O O Si O O O O O Si Si O Si O O O O O Si O O Si O Si O Si Si Si O O Si O O O O Hf Hf O Hf Hf O O Hf O O O Hf O O O O O O O Hf O Hf O O O O O Hf Hf O O O Hf Hf Hf O Hf O Hf O O O Hf O Hf O O O O O Hf O O O O O Hf O O Hf O Hf O O O Hf O O Hf Hf O U U O O O O O P O P O U O P P O O O O O O O O O U O O O O O", "tags": "110011000000110100011000011101011011011011000001000010111000010101010111122221121222212121222121212221222112111121121212212111122212111111112212111111111111111111111111111111", "positions_angstrom": [[9.592, 7.957, 14.485], [3.694, 7.355, 13.033], [2.245, 6.961, 5.827], [9.739, 0.756, 5.04], [1.015, 0.973, 10.964], [7.512, 10.058, 9.646], [4.377, 3.445, 6.608], [8.325, 4.834, 6.388], [2.793, 5.748, 6.755], [3.972, 4.904, 5.976], [1.731, 2.239, 8.678], [9.006, 8.667, 5.368], [5.363, 0.156, 12.062], [4.072, 9.722, 12.252], [6.05, 4.673, 8.616], [8.03, 0.055, 11.137], [5.438, 9.182, 6.444], [8.047, 7.608, 6.165], [8.058, 1.578, 6.811], [1.515, 3.393, 11.028], [3.605, 7.831, 10.408], [2.16, 9.079, 7.577], [0.265, 2.458, 6.617], [9.608, 6.411, 8.399], [4.755, 3.789, 8.168], [7.167, 3.825, 9.575], [3.131, 5.333, 10.596], [0.55, 9.941, 11.161], [3.973, 8.956, 5.769], [8.915, 4.157, 11.549], [6.451, 1.424, 6.688], [7.962, 1.699, 11.104], [5.115, 2.877, 15.882], [10.213, 9.863, 7.247], [9.647, 5.594, 11.432], [9.811, 2.7, 9.632], [1.187, 9.284, 5.17], [5.446, 5.949, 9.428], [2.007, 4.247, 14.683], [9.506, 5.06, 7.501], [9.356, 6.138, 9.944], [2.05, 4.757, 11.664], [5.422, 9.258, 8.087], [1.712, 4.614, 7.227], [3.032, 2.526, 6.494], [6.487, 8.022, 6.038], [5.645, 2.652, 5.976], [3.862, 6.419, 9.626], [9.346, 2.083, 5.951], [3.34, 6.514, 8.068], [2.411, 8.58, 6.041], [6.914, 4.845, 7.235], [6.884, 10.029, 12.164], [8.411, 7.38, 7.774], [0.487, 9.366, 9.68], [9.475, 9.971, 11.616], [0.857, 2.307, 10.062], [0.404, 7.352, 8.171], [8.251, 6.157, 5.451], [1.647, 2.975, 7.249], [6.047, 0.08, 5.885], [3.2, 8.428, 11.903], [5.942, 1.275, 8.221], [8.399, 3.099, 10.409], [10.173, 9.781, 5.626], [5.994, 10.433, 9.123], [8.738, 3.546, 5.467], [5.194, 0.433, 10.443], [0.667, 8.96, 8.191], [2.603, 4.547, 13.169], [1.628, 8.981, 11.939], [5.315, 1.218, 13.285], [6.544, 7.911, 16.506], [1.975, 4.504, 23.428], [8.972, 4.498, 23.434], [0.223, 0.363, 23.136], [0.228, 7.088, 24.529], [8.72, 5.645, 19.648], [3.695, 9.248, 19.274], [7.226, 5.613, 23.149], [7.807, 0.726, 17.948], [7.226, 0.364, 23.143], [5.477, 5.944, 24.96], [0.207, 3.085, 22.945], [3.724, 1.835, 24.529], [10.391, 0.608, 14.446], [1.973, 0.695, 24.946], [3.732, 7.165, 15.914], [5.472, 3.132, 24.913], [8.96, 7.649, 17.36], [1.983, 8.388, 24.892], [3.742, 8.337, 22.94], [0.219, 1.836, 24.528], [0.374, 3.74, 19.023], [3.733, 7.09, 24.528], [3.068, 0.728, 14.86], [8.979, 8.385, 24.906], [5.383, 3.921, 21.191], [1.979, 5.948, 24.952], [1.966, 3.134, 24.895], [5.478, 9.75, 23.424], [0.352, 8.281, 20.767], [8.975, 0.69, 24.954], [3.727, 0.364, 23.134], [5.483, 8.386, 24.904], [7.234, 8.539, 20.819], [0.1, 2.843, 20.929], [5.478, 4.499, 23.436], [7.405, 9.157, 18.603], [3.534, 2.932, 20.832], [1.846, 4.275, 21.276], [7.356, 2.791, 20.751], [5.469, 0.69, 24.952], [6.506, 0.632, 16.398], [3.641, 9.689, 16.827], [7.222, 1.836, 24.536], [5.493, 9.442, 21.358], [8.974, 9.749, 23.427], [5.398, 5.195, 14.884], [8.981, 5.942, 24.958], [3.732, 3.085, 22.947], [0.974, 5.426, 15.079], [3.73, 5.612, 23.144], [3.923, 8.064, 20.824], [5.573, 6.891, 20.744], [6.867, 1.292, 19.603], [9.054, 1.734, 21.049], [8.965, 3.133, 24.912], [7.22, 3.083, 22.951], [1.976, 9.754, 23.42], [9.055, 9.406, 21.217], [0.224, 5.61, 23.143], [1.953, 5.628, 19.578], [3.982, 1.4, 19.759], [2.376, 0.242, 19.564], [9.019, 4.303, 21.202], [5.22, 9.251, 14.584], [1.712, 1.712, 20.805], [5.328, 5.34, 19.388], [8.372, 6.967, 20.979], [0.222, 8.335, 22.943], [7.23, 7.09, 24.535], [10.382, 6.731, 16.062], [7.232, 8.334, 22.946], [2.588, 8.202, 17.453], [5.191, 7.325, 14.646], [1.066, 9.06, 19.007], [1.094, 8.468, 16.137], [3.663, 6.752, 19.02], [9.369, 5.035, 17.617], [8.721, 2.661, 18.363], [7.489, 7.855, 17.666], [9.54, 0.378, 17.125], [4.747, 4.346, 16.018], [7.075, 6.718, 18.643], [0.754, 0.978, 15.949], [7.124, 7.404, 13.776], [8.593, 6.936, 13.946], [9.837, 3.574, 17.818], [8.724, 5.797, 14.945], [0.723, 5.703, 11.732], [7.11, 4.354, 19.463], [8.928, 6.603, 12.464], [3.22, 4.471, 15.828], [5.209, 4.926, 17.34], [0.07, 6.454, 19.836], [10.429, 3.009, 16.583], [1.457, 6.465, 17.673], [4.813, 0.724, 15.357], [2.13, 7.034, 21.028], [3.542, 4.27, 19.353], [1.562, 2.724, 14.794], [1.712, 1.027, 17.643], [1.967, 9.587, 21.315]]}, "structure_after_r2SCAN": {"cell_angstrom": [10.5, 10.5, 30.0], "elements": "O O O O O O Si Si Si O O O Si O Si Si Si Si O O O O O Si O O O Si O O Si O O O Si O O O Si O O Si O O O O O Si Si O Si O O O O O Si O O Si O Si O Si Si Si O O Si O O O O Hf Hf O Hf Hf O O Hf O O O Hf O O O O O O O Hf O Hf O O O O O Hf Hf O O O Hf Hf Hf O Hf O Hf O O O Hf O Hf O O O O O Hf O O O O O Hf O O Hf O Hf O O O Hf O O Hf Hf O U U O O O O O P O P O U O P P O O O O O O O O O U O O O O O", "tags": "110011000000110100011000011101011011011011000001000010111000010101010111122221121222212121222121212221222112111121121212212111122212111111112212111111111111111111111111111111", "positions_angstrom": [[8.983, 8.118, 14.239], [3.188, 7.35, 12.985], [2.245, 6.961, 5.827], [9.739, 0.756, 5.04], [0.899, 1.12, 10.934], [7.441, 10.091, 9.695], [4.377, 3.445, 6.608], [8.325, 4.834, 6.388], [2.793, 5.748, 6.755], [3.972, 4.904, 5.976], [1.731, 2.239, 8.678], [9.006, 8.667, 5.368], [5.281, 0.131, 12.009], [4.322, 9.357, 12.319], [6.05, 4.673, 8.616], [7.981, 0.141, 11.149], [5.438, 9.182, 6.444], [8.047, 7.608, 6.165], [8.058, 1.578, 6.811], [1.302, 3.592, 10.886], [3.521, 7.865, 10.33], [2.16, 9.079, 7.577], [0.265, 2.458, 6.617], [9.608, 6.411, 8.399], [4.755, 3.789, 8.168], [7.133, 3.857, 9.587], [3.051, 5.404, 10.647], [0.48, 10.083, 11.107], [3.973, 8.956, 5.769], [8.892, 4.175, 11.557], [6.451, 1.424, 6.688], [7.926, 1.767, 11.09], [4.556, 3.408, 15.198], [10.213, 9.863, 7.247], [9.501, 5.659, 11.413], [9.72, 2.749, 9.528], [1.187, 9.284, 5.17], [5.405, 5.933, 9.45], [1.619, 4.415, 14.657], [9.506, 5.06, 7.501], [9.281, 6.121, 9.905], [1.862, 4.88, 11.629], [5.422, 9.258, 8.087], [1.712, 4.614, 7.227], [3.032, 2.526, 6.494], [6.487, 8.022, 6.038], [5.645, 2.652, 5.976], [3.826, 6.416, 9.623], [9.346, 2.083, 5.951], [3.34, 6.514, 8.068], [2.411, 8.58, 6.041], [6.914, 4.845, 7.235], [6.838, 10.207, 12.214], [8.411, 7.38, 7.774], [0.459, 9.436, 9.66], [9.424, 10.042, 11.59], [0.761, 2.412, 9.983], [0.404, 7.352, 8.171], [8.251, 6.157, 5.451], [1.647, 2.975, 7.249], [6.047, 0.08, 5.885], [3.075, 8.444, 11.794], [5.942, 1.275, 8.221], [8.37, 3.151, 10.389], [10.173, 9.781, 5.626], [5.944, 10.429, 9.112], [8.738, 3.546, 5.467], [5.027, 0.321, 10.404], [0.667, 8.96, 8.191], [2.261, 4.489, 13.151], [1.649, 9.23, 11.866], [4.951, 1.293, 13.071], [6.206, 8.051, 16.121], [1.243, 4.729, 22.953], [8.24, 4.723, 22.959], [-0.509, 0.588, 22.662], [-0.503, 7.313, 24.055], [8.1, 5.923, 19.329], [2.924, 9.439, 18.698], [6.494, 5.838, 22.674], [6.902, 1.169, 17.493], [6.494, 0.589, 22.668], [4.746, 6.169, 24.486], [-0.524, 3.31, 22.47], [2.993, 2.06, 24.054], [10.064, 1.072, 14.237], [1.241, 0.92, 24.472], [3.364, 7.73, 15.84], [4.74, 3.357, 24.439], [8.526, 8.006, 17.115], [1.252, 8.613, 24.418], [3.01, 8.562, 22.466], [-0.512, 2.061, 24.054], [-0.564, 4.031, 18.572], [3.001, 7.315, 24.054], [2.477, 0.851, 13.884], [8.247, 8.61, 24.432], [4.649, 4.142, 20.734], [1.247, 6.173, 24.478], [1.235, 3.36, 24.42], [4.747, 9.975, 22.95], [-0.431, 8.484, 20.347], [8.243, 0.915, 24.479], [2.996, 0.589, 22.66], [4.751, 8.611, 24.429], [6.54, 8.638, 20.335], [-0.588, 3.047, 20.437], [4.746, 4.724, 22.962], [6.785, 9.623, 18.1], [2.806, 3.131, 20.363], [1.133, 4.499, 20.785], [6.65, 3.094, 20.323], [4.738, 0.914, 24.477], [5.352, 1.203, 16.236], [2.102, 10.554, 16.486], [6.49, 2.061, 24.061], [4.805, 9.646, 20.838], [8.242, 9.974, 22.952], [4.992, 5.775, 14.638], [8.25, 6.167, 24.483], [3.001, 3.31, 22.473], [0.376, 5.415, 14.828], [2.998, 5.837, 22.669], [3.209, 8.302, 20.365], [4.877, 7.08, 20.429], [6.028, 1.671, 19.187], [8.342, 1.981, 20.371], [8.234, 3.358, 24.437], [6.489, 3.308, 22.476], [1.245, 9.979, 22.946], [8.309, 9.67, 20.739], [-0.507, 5.836, 22.668], [1.301, 5.884, 19.163], [3.217, 1.615, 19.239], [1.604, 0.511, 19.137], [8.353, 4.518, 20.811], [4.63, 9.753, 14.788], [1.045, 1.927, 20.493], [4.601, 5.551, 19.054], [7.936, 7.215, 20.748], [-0.509, 8.56, 22.469], [6.499, 7.315, 24.061], [9.746, 6.79, 15.729], [6.5, 8.559, 22.471], [1.794, 8.546, 17.061], [4.744, 7.848, 14.41], [0.316, 9.294, 18.484], [0.511, 8.511, 15.636], [3.022, 6.947, 18.686], [8.588, 5.388, 17.161], [7.771, 3.064, 17.706], [7.054, 8.252, 17.357], [8.62, 0.696, 16.59], [4.31, 4.824, 15.676], [6.569, 7.315, 18.547], [0.024, 1.305, 15.922], [6.603, 7.646, 13.335], [8.026, 7.102, 13.622], [8.988, 3.897, 17.296], [8.086, 5.943, 14.607], [0.564, 5.872, 11.744], [6.452, 4.736, 19.138], [8.562, 6.699, 12.214], [2.794, 5.071, 15.634], [4.859, 5.185, 17.037], [-0.572, 6.721, 19.341], [9.624, 3.384, 16.048], [0.812, 6.649, 17.269], [3.841, 1.265, 14.947], [1.417, 7.286, 20.601], [2.843, 4.46, 18.875], [1.545, 2.874, 15.162], [0.386, 1.597, 17.818], [1.232, 9.801, 20.819]]}, "run_times": ["melt and quench of 2 cells with the learned potential PET-MAD, 64 runs (174 atoms): 2,369 to 5,615 s each on 4 vCPUs (AMD EPYC, Intel Xeon).", "r²SCAN relaxation, 128 runs (174 atoms): 483 to 8,116 s each on 16 vCPUs (AMD EPYC, Intel Xeon).", "HSE06 single point, 4 runs (174 atoms): 619 to 844 s each on 16 vCPUs (AMD EPYC)."]}